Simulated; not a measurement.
{"formula": "Cs2AgVCl6", "space_group": "C2/m", "property": "magnetic ground state among collinear orders", "method": {"name": "r²SCAN+U+rVV10 (U = 1 eV on V)", "program": "dft", "known_error": "On oxides and halides with a U in our tests, it told rightly whether a magnet has a net moment or is an antiferromagnet in 158 of 184, missed measured ordered moments by 0.3 μB on average, and gave an order to 10 of 11 that really have none. Its competing phases and elements may have used any of our builds. Put on one zero, their energies agreed within 0.13 meV per atom in nine of ten, but about one magnetic run in fifty ended in another state."}, "notes": ["The moments are spins alone, and a site's is that within a sphere whose radius is about 0.4 of its atom's shortest bond.", "In our tests on five chlorides and bromides, the gap in r²SCAN with a U was up to 1.5 eV too narrow.", "With a U, an order of the d orbitals can distort a crystal far more than it really does."], "caution": "Some of these results are doubtful; see the notes after them.", "structure": {"cell": {"a": 12.326, "b": 7.123, "c": 6.357, "beta": 90.14}, "sites": [["Cs", "4i", 0.3334, 0, 0.2391], ["Ag", "2a", 0, 0, 0], ["V", "2c", 0, 0, 0.5], ["Cl", "4i", 0.161, 0, 0.7175], ["Cl", "8j", 0.0811, 0.2426, 0.2871]], "relaxed_in": "r²SCAN+U+rVV10 (U = 1 eV on V)", "starting_structure": "a calculated one, made by putting other elements into a structure from the Materials Project or the Crystallography Open Database and relaxing it with the learned potential PET-OMat"}, "values": {"magnetic_order": "antiferromagnetic", "kind_of_order_is_decided_in_this_method": false, "net_moment_μB_per_formula_unit": 0.0, "site_moments_μB": {"V": [1.77, -1.77]}, "list_of_orders": [{"order": "the ground state's order (spins opposed in all of the V–V pairs at 6.36 Å and none at 7.12 Å)", "energy_meV_per_magnetic_atom": -0.5}, {"order": "spins opposed in all of the V–V pairs at 6.36 Å and 2/3 at 7.12 Å", "energy_meV_per_magnetic_atom": -0.5}, {"order": "spins opposed in none of the V–V pairs at 6.36 Å and 2/3 at 7.12 Å", "energy_meV_per_magnetic_atom": 0.0}, {"order": "parallel spins", "energy_meV_per_magnetic_atom": 0}]}, "ground_state": {"method": "r²SCAN+U+rVV10", "program": "dft", "energy_above_hull_meV_per_atom": 0}, "notes_on_the_results": {"notes": ["By their coarse meshes of k-points, the list's energies can be several meV off.", "The lowest orders that were compared lie within 1 meV per magnetic atom of each other, so in this method the crystal would order only below about 10 K, if at all, unless other pairs of spins couple more strongly.", "The crystal's structure is within 0.1 Å of space group P-3m1.", "The crystal's relaxation began in space group P-3m1 with 10 atoms in the primitive cell, and didn't keep that symmetry.", "The magnetic order is undecided, since the lowest states are too close to rank with confidence. One of them has a net moment of 2.0 μB per formula unit, and the values are for another. Spins are opposed in all of the V–V pairs at 6.36 Å and in none at 7.12 Å. The spins form alternating (001) layers, 6.4 Å apart. With its spins parallel, the net moment is 2.00 μB per formula unit, which counts the spin outside the spheres too.", "This is the lowest state found from seven collinear starts. The list's distances and energies, per V, are from rougher runs with fewer k-points, on the structure relaxed from parallel spins. With the full k-points, and relaxed only where that promised a gain, this state lies 0.5 meV per V below parallel spins. Relaxing this order promised next to no gain, so its structure is the one to which the parallel start relaxed. The gap depends on the order: in r²SCAN+U+rVV10 and on the same k-points, another state, with a net moment of 2.0 μB per formula unit, has a gap that is 0.11 eV narrower. The list leaves out the state without moments, which lies at +1940.", "The electrons with a U may settle in several states, and this is the lowest that a search found in this cell. The orbitals with a U have less symmetry than the starting structure, and the atoms were free to follow. A run that starts from free atoms' orbitals, with high parallel spins, ends instead in another insulating state. That lies 3 meV per atom above the lowest state that a search of the orbitals finds, with both on a starting guess that a learned potential had relaxed and DFT hadn't."]}}